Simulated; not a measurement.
{"formula": "La2Ag4Al5", "space_group": "Fmmm", "property": "optical response and colour of a metal", "method": {"name": "r²SCAN", "program": "dft", "known_error": "In our tests on 21 metals, its reflectance near 633 nm missed the measured one by 4 percentage points in the median, but by 19 to 28 in copper, TiN and AuAl₂, and in an earlier test by 38 in VN."}, "notes": ["The spectrum is that of independent particles, without local fields or spin–orbit coupling. The free electrons' damping isn't calculated, but taken as 0.1 eV. The transitions between bands are smeared by 0.1 eV, and their lifetimes, which would smooth peaks and dips, are left out.", "A reflectance is a flat surface's at normal incidence, and the colour is that of its mirror reflection in daylight. They and ε are means over polarisations. The film is free-standing and has that mean ε, and the sunlight is AM1.5G. The sphere is far smaller than the wavelength, and a value for a range is a mean over photon energy.", "r²SCAN puts the filled d bands of Ag too high, so any transitions from them begin too low, in a true metal by some tenths of an eV. r²SCAN misplaces the f levels of La, so the transitions from or to them are unreliable.", "The lowest plasmon is taken as the first energy at which ε₁ rises through zero with an ε₂ under 2, or under 5 if that zero is sharp. The strongest peak of energy loss can lie far higher. Over 8 eV ε₁ often grazes zero, so the plasmon can be many eV wide, and another zero could have counted. Its energy hasn't been tested against measurement."], "structure": {"cell": {"a": 5.536, "b": 9.812, "c": 17.094}, "sites": [["La", "8i", 0, 0, 0.3789], ["Ag", "16m", 0, 0.1635, 0.1303], ["Al", "4a", 0, 0, 0], ["Al", "8e", 0.25, 0.25, 0], ["Al", "8f", 0.25, 0.25, 0.25]], "relaxed_in": "r²SCAN", "starting_structure": "a calculated one from the Alexandria database"}, "values": {"unscreened_plasma_energy_of_free_electrons_eV": 3.19, "least_unscreened_plasma_energy_over_polarisations_eV": 2.61, "polarisation_of_plasmon_and_onset": "along a", "lowest_plasmon_eV": 12.24, "interband_onset_eV": null, "reflectance_percent": {"450 nm": 56, "550 nm": 59, "633 nm": 59, "650 nm": 59}, "permittivity_at_633_nm": {"ε1": -2.0, "ε2": 25}, "interband_ε2": {"0.5 eV": 52, "0.75 eV": 43, "1 eV": 35, "1.25 eV": 32, "1.5 eV": 28, "2 eV": 25, "3 eV": 12, "5 eV": 6.2}, "plasmonic_quality_−ε1/ε2_at_633_nm": 0.08, "colour_CIELAB": {"L*": 81, "a*": -1, "b*": 3, "C*": 3}, "sunlight_absorbed_by_an_opaque_piece_percent": 41, "daylight_through_a_10_nm_film_percent": 20, "width_of_hyperbolic_range_eV": 0.0, "absorption_of_a_small_sphere_in_water_um2_per_um3": {"400 to 700 nm": 15, "700 to 1350 nm": 4.6}, "mean_interband_ε2_from_800_to_2500_nm": 37}, "ground_state": {"method": "r²SCAN", "program": "dft", "energy_above_hull_meV_per_atom": 76, "magnetic_order": "none"}, "notes_on_the_results": {"notes": ["The free electrons' plasma energy is 3.19 eV (3.5 along a, 3.4 along b and 2.6 along c). The plasmon is given for light polarised along a, where the crystal conducts best. That polarisation's ε₁ first rises through zero at 0.77 eV, but with an ε₂ of 41 that is too damped to count as a plasmon. The lowest zero that is sharp, or has little loss, is the plasmon at 12.24 eV.", "For light polarised along a, the ε₂ of the transitions between bands is already over 1 at 0.3 eV, the lowest energy that is looked at, so no onset is given. A clear window, in which it stays under 1 just above the plasmon, is looked for only where the plasmon lies under 5 eV.", "At 633 nm, depending on the polarisation, it reflects 61% along a, 54% along b and 61% along c, a contrast of 7 points.", "The absorption of a small sphere of it in water has no strong, clear peak between 0.5 and 5 eV, but rises to 85 μm² per μm³ by 5 eV. The sphere's plasmon needs ε₁ near −3.5 and a small ε₂.", "From 0.51 eV to 1.94 eV, ε₁ is negative for one polarisation and positive for another. But to count as hyperbolic it has to be larger in size than ε₂ in both, and no such range is 0.05 eV wide. Within that stretch it comes nearest at 0.96 eV, where ε is 13 + 36i along a, −7.3 + 37i along b and 12 + 34i along c."]}, "run_times": {"this_property": ["r²SCAN single point with independent-particle optics (11 atoms, 320 k-points, 160-point k-mesh for the optics, 149 bands, k·p interpolation between the k-points): 3.5 min on 4 vCPUs (Intel Xeon)."]}}